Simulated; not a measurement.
{"formula": "RbGd2CuSe4", "space_group": "Cmcm", "property": "lattice thermal conductivity", "of": {"temperature_K": 300}, "method": {"name": "the phonons' Boltzmann equation with three-phonon, four-phonon and isotope scattering but none by spins, and wave-like tunnelling between branches, on forces from r²SCAN+rVV10", "program": "The DFT code, phono3py 4.13 and FourPhonon 1.3, with our own scripts for the force constants", "known_error": "In our test of r²SCAN near 300 K on 44 crystals that are bonded in three dimensions, it lay typically 13% above single crystals' measured values and 50% above polycrystals', and one in ten was off by a factor of 2. None of those was a metal or a magnet, or held hydrogen."}, "notes": ["The conductivity is a mean over directions, for the perfect lattice as it is at 0 K, whether or not that survives to this temperature.", "The force constants were fitted to the forces in 86 randomly displaced supercells, with Born charges found by perturbation theory with PBEsol, on the crystal as relaxed in that.", "The forces are those of the antiferromagnetic state that was calculated, at 0 K. Heat that the spins carry is left out, and so is their scattering of phonons. That scattering would lower the lattice's part, above all where the spins are disordered. In our test at 300 K, MnF₂, MnO and MnTe, and NiO and Fe₂O₃ with a U, came out at 0.7 to 1.4 times their measured conductivities, but Cr₂O₃ at 3.4 times.", "The strongest bonds set the cubic forces' share, which says little of a loosely held atom.", "The carriers' medians are weighted by the heat that each mode carries, and that of the free path needn't be the product of the other two. These medians follow whichever modes still carry the heat, so more scattering can raise them.", "Branches are counted from the lowest at each wavevector.", "The phonons' mesh has 750 wavevectors, and a listed mode's share of the heat is that of all its equivalent wavevectors together. The modes nearest Γ also stand for the longer waves that the mesh misses, so their shares, and those of the lowest frequencies, depend on the mesh.", "Tunnelling between branches is in the conductivity, and is left out of the shares of the heat and of the medians.", "An element's sites are numbered in the order in which the structure lists them.", "The heat capacity and the diffusivity too are the vibrations' alone.", "Wavevectors q are in the reciprocal axes of the conventional cell.", "The remaining notes are on the crystal's structure and ground state.", "r²SCAN+rVV10 can choose the wrong magnetic order, or give one to a crystal that really has none."], "caution": "The crystal's structure or ground state is in some doubt; see the notes after the results.", "values": {"conductivity_W_per_m_K": 2.2, "conductivity_by_axis_W_per_m_K": {"a": 3.3, "b": 1.7, "c": 1.8}, "isotopically_pure_conductivity_W_per_m_K": 2.3, "conductivity_in_100_nm_grains_W_per_m_K": 1.6, "conductivity_by_axis_within_one_100_nm_grain_W_per_m_K": {"a": 2.5, "b": 1.1, "c": 1.2}, "frequency_below_which_heat_is_carried_in_100_nm_grains_cm-1": {"50%": 45, "90%": 96}, "percent_of_heat_by_the_lowest_three_branches_in_100_nm_grains": 52, "lattice_thermal_diffusivity_mm2_per_s": 1.5, "isochoric_heat_capacity_MJ_per_m3_K": 1.52, "heat_carriers": {"median_free_path_nm": 34, "median_speed_km_per_s": 1.8, "median_lifetime_ps": 17, "percent_of_heat_capacity_that_carries_half_the_heat": 1.1}, "frequency_below_which_heat_is_carried_cm-1": {"50%": 37, "90%": 81}, "percent_of_heat_by_frequency_cm-1": {"0 to 20": 21, "20 to 40": 34, "40 to 60": 25, "60 to 80": 10, "80 to 100": 4, "100 to 120": 3, "over 120": 4}, "percent_of_heat_by_branch": {"1": 23, "2": 21, "3": 18, "4": 8, "5": 7, "6": 3, "7 to 48": 20}, "modes_that_carry_the_most_heat": [{"branch": 3, "at": "q = (0, 1/5, 0)", "equivalent_wavevectors": 2, "frequency_cm-1": 16, "speed_km_per_s": 3.4, "lifetime_ps": 130, "percent_of_heat": 3.1}, {"branch": 3, "at": "q = (0, 0, 1/5)", "equivalent_wavevectors": 2, "frequency_cm-1": 18, "speed_km_per_s": 3.6, "lifetime_ps": 77, "percent_of_heat": 2.2}, {"branch": 2, "at": "q = (1/15, 1/5, 0)", "equivalent_wavevectors": 4, "frequency_cm-1": 14, "speed_km_per_s": 2.0, "lifetime_ps": 130, "percent_of_heat": 2.1}, {"branch": 3, "at": "q = (0, 1/5, 1/5)", "equivalent_wavevectors": 4, "frequency_cm-1": 23, "speed_km_per_s": 3.3, "lifetime_ps": 50, "percent_of_heat": 2.0}, {"branch": 3, "at": "q = (1/15, 0, 0)", "equivalent_wavevectors": 2, "frequency_cm-1": 22, "speed_km_per_s": 4.0, "lifetime_ps": 46, "percent_of_heat": 1.9}, {"branch": 2, "at": "q = (1/15, 0, 1/5)", "equivalent_wavevectors": 4, "frequency_cm-1": 17, "speed_km_per_s": 2.3, "lifetime_ps": 75, "percent_of_heat": 1.6}, {"branch": 2, "at": "q = (1/15, 1/5, 1/5)", "equivalent_wavevectors": 8, "frequency_cm-1": 19, "speed_km_per_s": 2.2, "lifetime_ps": 43, "percent_of_heat": 1.5}, {"branch": 1, "at": "q = (1/15, 1/5, 1/5)", "equivalent_wavevectors": 8, "frequency_cm-1": 16, "speed_km_per_s": 2.0, "lifetime_ps": 53, "percent_of_heat": 1.5}], "heat_capacity_weighted_anharmonic_linewidth_percent_of_frequency": 1.9, "cubic_forces_at_classical_thermal_displacements_percent_of_harmonic": 21, "four_phonon_percent_of_heat_carrying_phonons_scattering": 13, "tunnelling_percent_of_conductivity": 7}, "structure": {"cell": {"a": 4.139, "b": 14.245, "c": 14.341}, "sites": [["Rb", "4c", 0, 0.1089, 0.25], ["Gd", "8f", 0, 0.3655, 0.0627], ["Cu", "4c", 0, 0.8372, 0.25], ["Se", "4a", 0, 0, 0], ["Se", "4c", 0, 0.4293, 0.25], ["Se", "8f", 0, 0.2633, 0.6117]], "relaxed_in": "r²SCAN+rVV10", "starting_structure": "a measured one from the Crystallography Open Database"}, "ground_state": {"method": "r²SCAN+rVV10", "program": "dft", "energy_above_hull_meV_per_atom": 0, "magnetic_order": "antiferromagnetic"}, "notes_on_the_results": {"notes": ["The conductivity would be 17% higher without four-phonon scattering, and 1% lower in the relaxation-time approximation.", "Our own correction for the longest sound waves, which phono3py's mesh samples poorly, gives 10% of the conductivity.", "The grains' walls are taken to scatter every phonon. The conductivity in grains includes 0.15 W/(m K) of tunnelling, which was calculated again with the walls' scattering added to the modes' widths. The values by axis within one grain include tunnelling.", "Tunnelling isn't calculated again for the mean values without four-phonon scattering and with one isotope of each element, but is held at 0.15 W/(m K).", "By the fitted force constants, the lowest optical mode at Γ is 29 cm⁻¹, with 44% of its kinetic energy on Gd, 42% on Se (21% on Se3 and 19% on Se1) and 13% on Rb; and the lowest mode of the waves that double the cell, at q = (0, 0, 1/2), is 19 cm⁻¹, moving the atoms mostly along b, with 43% of its kinetic energy on Gd and 41% on Se (20% on Se3 and 12% on Se1). Under 40 cm⁻¹ the fit can be off by tens of cm⁻¹, and can hide a weak instability. A mode can be low because its atoms are heavy, so these shares needn't show which atom is held most loosely.", "A separate calculation of its harmonic spectrum, by frozen waves, found no imaginary mode at its own wavevectors.", "The remaining notes are on the crystal's structure and ground state.", "At its size, the gap in r²SCAN+rVV10 is typically 20 to 40% too narrow, by our tests, and can be under half the real one."]}, "run_times": {"this_property": ["Drawing of randomly displaced supercells: 1 s on 4 vCPUs (AMD EPYC).", "r²SCAN+rVV10 single point, 90 runs (spin-polarised): from 28 s (64 atoms, 3 k-points) to 4.4 min (80 atoms, 12 k-points) on 16 vCPUs, summing to 1.7 h.", "PBEsol single point, 2 runs (16 atoms, spin-polarised): 28 s (24 k-points) and 61 s (96 k-points) on 4 vCPUs (AMD EPYC).", "PBEsol relaxation (16 atoms, 48 k-points, spin-polarised, 5 steps): 27 s on 16 vCPUs (AMD EPYC).", "PBEsol single point with band energies, 2 runs (16 atoms, 96 k-points, spin-polarised): 22 s (bands at 8 k-points) and 66 s (bands at 84 k-points) on 16 vCPUs (AMD EPYC).", "PBEsol DFPT permittivity and Born charges with their ground state (16 atoms, 80 k-points, further k-points of its own for the field's response, spin-polarised): 3.2 min on 16 vCPUs (AMD EPYC).", "phono3py and FourPhonon, phonon Boltzmann transport with three-phonon scattering and randomly sampled four-phonon processes, after a fit of force constants to given forces (16 atoms, 750 three-phonon q-points): 8.1 min on 16 vCPUs (AMD EPYC).", "Together these used 30 vCPU-hours."]}}